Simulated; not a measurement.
{"formula": "C14H18Cl2CrN2", "space_group": "P-1", "property": "Bader charges", "method": {"name": "r²SCAN+rVV10, with Bader's analysis of the density", "program": "our DFT code", "known_error": "In our tests on over 100 crystals, our DFT code's and VASP's mean charges of an element differed by 0.01 e in the median, and by about 0.3 e at most, in perchlorates, where our DFT code's match a calculation with all the electrons."}, "notes": ["Sites are numbered by element in the order of the structure's list, and are given only where an element's atoms differ by 0.05 e or more.", "A Bader charge is not an oxidation state: in a salt it's usually smaller, and in an alloy it also counts how the atoms share the space.", "Our own script averages the atoms' charges, and gives any maximum of the density on a bond between two like atoms of a non-metal or metalloid to those atoms.", "The remaining notes are on the crystal's structure and ground state.", "Without a U, the gap in r²SCAN+rVV10 of a compound with moments on an open d shell can be several times too narrow.", "r²SCAN+rVV10 can choose the wrong magnetic order, or give one to a crystal that really has none."], "caution": "The crystal's structure or ground state is in some doubt; see the notes after the results.", "structure": {"cell": {"a": 7.701, "b": 7.515, "c": 7.814, "alpha": 115.39, "beta": 112.55, "gamma": 94.75}, "sites": [["N", "2i", 0.2792, 0.1092, 0.2619], ["H", "2i", 0.0479, 0.2386, 0.4658], ["H", "2i", 0.0732, 0.3771, 0.337], ["H", "2i", 0.1944, 0.6558, 0.2709], ["H", "2i", 0.2049, 0.4954, 0.6189], ["H", "2i", 0.2584, 0.7111, 0.0026], ["H", "2i", 0.2748, 0.9638, 0.6206], ["H", "2i", 0.2944, 0.8691, 0.8966], ["H", "2i", 0.4621, 0.5081, 0.2276], ["H", "2i", 0.4925, 0.7895, 0.0222], ["Cr", "1a", 0, 0, 0], ["C", "2i", 0.152, 0.3505, 0.4697], ["C", "2i", 0.3191, 0.2713, 0.4517], ["C", "2i", 0.3427, 0.7217, 0.4025], ["C", "2i", 0.3643, 0.8381, 0.0278], ["C", "2i", 0.3861, 0.8918, 0.5964], ["C", "2i", 0.4224, 0.0254, 0.238], ["C", "2i", 0.4923, 0.6406, 0.3777], ["Cl", "2i", 0.1129, 0.2069, 0.8883]], "relaxed_in": "r²SCAN+rVV10", "starting_structure": "a measured one from the Crystallography Open Database"}, "values": {"mean_charges_e": {"N": -1.36, "H": 0.06, "Cr": 1.35, "C": 0.13, "Cl": -0.72}, "charges_of_unlike_sites_e": {"H1": 0.06, "H2": 0.02, "H3": 0.1, "H4": 0.04, "H5": 0.05, "H6": 0.08, "H7": 0.03, "H8": 0.08, "H9": 0.06, "C1": -0.03, "C2": 0.52, "C3": -0.04, "C4": -0.05, "C5": -0.02, "C6": 0.52, "C7": -0.01}, "mean_basin_volumes_Å3": {"N": 12.2, "H": 6.5, "Cr": 12.6, "C": 9.6, "Cl": 34.6}}, "ground_state": {"method": "r²SCAN+rVV10", "program": "our DFT code", "energy_above_hull_meV_per_atom": 133, "magnetic_order": "ferromagnetic", "kind_of_order_is_decided_in_this_method": false}, "notes_on_the_results": {"notes": ["The remaining notes are on the crystal's structure and ground state.", "Its volume ends 7% smaller than in the measured structure from which it began. The calculation leaves out thermal and zero-point expansion.", "The magnetic order is undecided, since the lowest states are too close to rank with confidence. The spins lie 7.5 Å or more apart and hardly couple, so they would be paramagnetic at all but the lowest temperatures.", "The gap depends on the order: in r²SCAN+rVV10 and on the same k-points, another state, with opposed spins and no net moment, has a gap that is 0.11 eV wider."]}, "run_times": {"this_property": ["Our DFT code, r²SCAN+rVV10 single point with Bader charges (37 atoms, 144 k-points, spin-polarised): 47 s on 16 vCPUs (AMD EPYC)."]}}